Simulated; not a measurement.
{"formula": "K4ZnO3", "space_group": "P-1", "property": "relaxed structure and formation energy", "method": {"name": "r²SCAN", "program": "dft", "known_error": "On oxides and halides in our tests, it missed measured formation enthalpies by 0.07 eV per atom and volumes by 1% on average. Its competing phases and elements may have used one too. Put on one zero, their energies agreed within 0.13 meV per atom in nine of ten, but about one magnetic run in fifty ended in another state."}, "notes": ["A learned potential took the relaxation's first steps, and DFT finished it. No distortion of lower symmetry was looked for, except any that an order of spins or orbitals brings, so the crystal may be unstable against one.", "The hull is built from a list of measured and predicted phases of these elements, in the same method. Most of those were relaxed by a learned potential and then loosely by DFT, which in a few left the potential's cell as it was.", "A label such as K1 counts that element's sites, in the structure's order.", "The formation energy is relative to bcc K, hcp Zn and O₂ molecules.", "Our list of phases has no other structure of this formula, so none was compared.", "The gap of an oxide of Zn, Cd, In or tetravalent Sn in r²SCAN is often half the real one."], "structure": {"cell": {"a": 6.916, "b": 8.788, "c": 10.927, "alpha": 77.59, "beta": 89.22, "gamma": 70.69}, "sites": [["K", "2i", 0.0086, 0.4672, 0.1985], ["K", "2i", 0.1218, 0.9103, 0.6669], ["K", "2i", 0.1273, 0.0838, 0.8836], ["K", "2i", 0.1892, 0.3553, 0.584], ["K", "2i", 0.2784, 0.6565, 0.9869], ["K", "2i", 0.3383, 0.1235, 0.3782], ["K", "2i", 0.395, 0.8652, 0.2057], ["K", "2i", 0.4782, 0.5575, 0.7046], ["Zn", "2i", 0.2137, 0.7196, 0.4399], ["Zn", "2i", 0.3337, 0.2304, 0.0608], ["O", "2i", 0.0586, 0.6794, 0.5806], ["O", "2i", 0.1058, 0.1585, 0.1088], ["O", "2i", 0.142, 0.6875, 0.2828], ["O", "2i", 0.3541, 0.3634, 0.9031], ["O", "2i", 0.4255, 0.8015, 0.4673], ["O", "2i", 0.4425, 0.8343, 0.8179]], "relaxed_in": "r²SCAN", "before_relaxation": {"source": "a calculated one from the Materials Project", "space_group": "P-1", "cell": {"a": 6.93, "b": 8.796, "c": 10.984, "alpha": 77.6, "beta": 89.19, "gamma": 70.33}, "sites": [["K", "2i", 0.0072, 0.4694, 0.1984], ["K", "2i", 0.1186, 0.9105, 0.6689], ["K", "2i", 0.1352, 0.0851, 0.8838], ["K", "2i", 0.1904, 0.3546, 0.5825], ["K", "2i", 0.2772, 0.6549, 0.9855], ["K", "2i", 0.3389, 0.1245, 0.3782], ["K", "2i", 0.3883, 0.8657, 0.2061], ["K", "2i", 0.4785, 0.556, 0.7039], ["Zn", "2i", 0.2119, 0.7201, 0.4413], ["Zn", "2i", 0.3359, 0.2317, 0.0611], ["O", "2i", 0.0593, 0.678, 0.5824], ["O", "2i", 0.1062, 0.1621, 0.1077], ["O", "2i", 0.1365, 0.6909, 0.2841], ["O", "2i", 0.3578, 0.3608, 0.9023], ["O", "2i", 0.4239, 0.8022, 0.4667], ["O", "2i", 0.4428, 0.8298, 0.8167]]}}, "values": {"formation_energy_eV_per_atom": -1.388, "energy_above_hull_meV_per_atom": 0, "cohesive_energy_eV_per_atom": 3.06, "band_gap_eV": 2.26, "gap_is_direct": true, "least_direct_gap_eV": 2.26, "density_g_per_cm3": 2.93, "volume_Å3_per_atom": 19.09, "magnetic_order": "none", "dimensions_of_bonding": 3, "is_polar": false, "nearest_neighbours_Å": {"Zn–O": 1.89, "K–O": 2.57}, "neighbours": {"K1 and K4": "4 O at 2.58 to 2.95 Å [KO₄, with angles of 75 to 149°]", "K2": "4 O (2 at 2.57 to 2.59 and 2 at 2.96 to 3.09 Å, the nearest two 118° apart) and 1 K at 3.09 Å [KO₄, all to one side, with angles of 68 to 153°; 1 more O at 3.56 Å]", "K3": "5 O at 2.62 to 3.37 Å, 1 K at 3.09 Å and 1 Zn at 3.13 Å [distorted KO₅ trigonal bipyramid]", "K5": "5 O (4 at 2.65 to 2.80 and 1 at 3.40 Å), 1 Zn at 3.16 Å and 8 K at 3.34 to 3.62 Å [1 more Zn at 3.55 Å]", "K6": "5 O (4 at 2.64 to 2.81 and 1 at 3.28 Å) and 6 K at 3.18 to 3.39 Å", "K7": "5 O (4 at 2.67 to 2.79 and 1 at 3.16 Å) and 2 Zn at 3.05 and 3.15 Å", "K8": "5 O at 2.77 to 2.97 Å", "Zn1 and Zn2": "3 O at 1.89 to 1.91 Å [ZnO₃ trigonal plane]", "O1, O5 and O6": "1 Zn at 1.89 to 1.91 Å and 6 K at 2.57 to 3.16 Å", "O2": "1 Zn at 1.91 Å and 7 K at 2.67 to 3.28 Å", "O3 and O4": "1 Zn at 1.89 to 1.90 Å and 6 K (5 at 2.58 to 2.80 and 1 at 3.37 to 3.40 Å)"}, "lowest_mixture_of_other_formulas": [{"formula": "K6ZnO4", "space_group": "P6_3mc", "share_of_atoms": 0.688, "formation_energy_eV_per_atom": -1.337, "structure_is_by_analogy": true}, {"formula": "K2ZnO2", "space_group": "Ibam", "share_of_atoms": 0.312, "formation_energy_eV_per_atom": -1.481, "structure_is_from": "the Materials Project"}], "energy_above_that_mixture_meV_per_atom": -7}, "notes_on_the_results": {"notes": ["The relaxed crystal is itself among the listed phases, one from the Materials Project, and the Materials Project or the COD lists a sample in its space group.", "No moments survive from a start with parallel spins.", "The band gap is direct, at Γ."]}, "run_times": {"relaxation_and_ground_state": ["The learned potential PET-MAD, first guess at the structure, which DFT may not use (32 atoms): 12 s on 4 vCPUs (Intel Xeon).", "r²SCAN single point, 2 runs (32 atoms): 18 s (24 k-points, spin-polarised) and 22 s (72 k-points) on 16 vCPUs (AMD EPYC).", "r²SCAN relaxation (32 atoms, 24 k-points, 5 steps): 18 s on 16 vCPUs (AMD EPYC).", "r²SCAN single point with band energies, 2 runs (32 atoms, 24 k-points): 20 s (bands at 22 k-points) and 32 s (bands at 93 k-points) on 16 vCPUs (AMD EPYC).", "Together these used 30 vCPU-minutes."]}}